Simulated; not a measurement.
{"formula": "NaMgGa(SO4)3", "space_group": "R3c", "property": "spin–orbit splittings at the band edges", "method": {"name": "r²SCAN with spin–orbit coupling", "program": "dft", "known_error": "In our tests on 11 semiconductors with no atom heavier than tellurium, r²SCAN's split-off energies were typically 5% under the measured ones (in Carrier and Wei, arXiv:cond-mat/0403409), while its gaps are usually too narrow, and its spin splittings have had only one test against measurement (Sakano et al., arXiv:1205.3005)."}, "notes": ["The bands, and so the gap, were made self-consistent with spin–orbit coupling, with no atom moved.", "The remaining notes are on the crystal's structure and ground state.", "The gap in r²SCAN is typically 20 to 30% too narrow, by our tests."], "values": {"r²SCAN_gap_without_the_coupling_eV": 4.59, "r²SCAN_gap_with_the_coupling_eV": 4.59, "valence_top_at": "Γ", "conduction_bottom_at": "Γ", "valence_spin_splitting_meV": 0, "valence_spin_splitting_coefficient_α_eV_Å": "under 0.05", "conduction_spin_splitting_meV": 0, "conduction_spin_splitting_coefficient_α_eV_Å": "under 0.05"}, "structure": {"cell": {"a": 8.488, "c": 21.63}, "sites": [["Na", "6a", 0, 0, 0.0008], ["Mg", "6a", 0, 0, 0.1436], ["Ga", "6a", 0, 0, 0.3511], ["S", "18b", 0.0447, 0.3698, 0.4148], ["O", "18b", 0.0053, 0.199, 0.6932], ["O", "18b", 0.0325, 0.1882, 0.4131], ["O", "18b", 0.1487, 0.4565, 0.4723], ["O", "18b", 0.1499, 0.4719, 0.7515]], "relaxed_in": "r²SCAN", "starting_structure": "a calculated one from the Materials Project"}, "ground_state": {"method": "r²SCAN", "program": "dft", "energy_above_hull_meV_per_atom": 2, "magnetic_order": "none"}, "notes_on_the_results": {"notes": ["Without the coupling, neither edge is a threefold level that lies clear of the other bands, so no split-off energy is given.", "Spins at the valence edge: the band's two branches lie within 1 meV of each other. Near Γ they have no splitting that is linear in k, or one with a coefficient under 0.05 eV Å.", "Spins at the conduction edge: the band's two branches lie within 1 meV of each other. Near Γ they have no splitting that is linear in k, or one with a coefficient under 0.05 eV Å."]}, "run_times": {"this_property": ["r²SCAN+SOC single point with band energies (36 atoms, 3×3×3 k-mesh, with a search for the band edges over many further k-points): 94 s on 16 vCPUs (Intel Xeon)."]}}